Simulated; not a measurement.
{"formula": "Nd(HF)(BF4)2F", "space_group": "P2_1/m", "property": "core-level binding energy in X-ray photoemission", "of": {"line": "F 1s"}, "method": {"name": "HSE06 without the valence electrons' spin–orbit coupling, with a core electron taken out of one atom in a supercell of 56 atoms, and the valence electrons relaxed (ΔSCF)", "program": "our DFT code", "known_error": "In our tests without moments, this calculation in HSE06 missed 25 measured lines of B to Ti by 0.45 eV on average, mostly on the low side."}, "notes": ["The hole leaves the supercell charged. Our DFT code adds 1.18 eV for its periodic images, with the electrons' permittivity of 2.0 that it gives in r²SCAN.", "Counted from the valence band's top, an energy tells as much of that top as of the atom's charge, and a spectrum that is counted from the Fermi level would lie higher.", "The 4f electrons of Nd are held in the core, so the line is counted from a valence band's top that leaves out their levels, though those may be the real crystal's highest filled ones.", "The sites of F are numbered as the structure lists them, and a value without a site is the mean over its atoms.", "The energies are the calculation's own, with no measured line to set their scale. In the supercell, our DFT code's search for a lower state of the electrons was off. Satellites, vibrations and surfaces are left out.", "The remaining notes are on the crystal's structure and ground state.", "Nd is calculated as trivalent, with its 4f electrons held in the core, so their moment and levels are left out. Its PAW file is pslibrary's, regenerated with an added f projector that was set by agreement with VASP.", "The gap in r²SCAN is usually too narrow, but the 4f levels that are left out, above all Pr's and Tb's, can really lie inside a wide gap, and make the real one narrower still."], "structure": {"cell": {"a": 7.143, "b": 5.878, "c": 8.719, "beta": 112.97}, "sites": [["Nd", "2e", 0.2345, 0.25, 0.1574], ["B", "2e", 0.4219, 0.25, 0.8108], ["B", "2e", 0.739, 0.25, 0.5495], ["H", "2e", 0.9447, 0.25, 0.3616], ["F", "2a", 0, 0, 0], ["F", "2e", 0.2796, 0.25, 0.8868], ["F", "2e", 0.3298, 0.25, 0.6421], ["F", "2e", 0.5735, 0.25, 0.396], ["F", "2e", 0.9506, 0.25, 0.2532], ["F", "2e", 0.9196, 0.25, 0.524], ["F", "4f", 0.2683, 0.556, 0.3593], ["F", "4f", 0.4516, 0.5557, 0.1317]], "relaxed_in": "r²SCAN", "starting_structure": "a calculated one from the Materials Project"}, "values": {"binding_energy_from_the_valence_band_top_eV": 680.66, "binding_energy_from_the_valence_band_top_by_site_eV": {"F1": 678.74, "F2": 680.73, "F3": 680.22, "F4": 681.02, "F5": 681.2, "F6": 681.01, "F7": 681.04, "F8": 680.77}, "counted_from": "the valence band's top"}, "ground_state": {"method": "r²SCAN", "program": "our DFT code", "energy_above_hull_meV_per_atom": 0, "magnetic_order_without_4f_moments": "none"}, "notes_on_the_results": {"notes": ["The same calculation in plain r²SCAN gives a mean of 682.63 eV. Part of that difference is the core's own, and alike in all of the element's crystals."]}, "run_times": {"this_property": ["Our DFT code, HSE06 single point (28 atoms, 18 k-points): 63 s on 16 vCPUs (AMD EPYC).", "Our DFT code, r²SCAN DFPT permittivity and Born charges with their ground state (28 atoms, 30 k-points): 1.7 min on 16 vCPUs (AMD EPYC).", "pydefect, image-charge correction: 2 s on 4 vCPUs (AMD EPYC).", "Our DFT code, HSE06 ΔSCF core-level binding energy from a ground state and a spin-polarised core-hole run, 8 runs (56 atoms, 9 k-points): 8.4 to 23 min each on 16 vCPUs, summing to 1.9 h.", "Our DFT code, r²SCAN single point (28 atoms, 18 k-points): 12 s on 4 vCPUs (Intel Xeon).", "Our DFT code, r²SCAN ΔSCF core-level binding energy from a ground state and a spin-polarised core-hole run, 8 runs (56 atoms, 9 k-points): 30 to 94 s each on 16 vCPUs, summing to 6.5 min.", "Together these used 33 vCPU-hours."]}}